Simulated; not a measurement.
{"formula": "Gd3Sb5O12", "space_group": "I-43m", "property": "Mössbauer parameters", "of": {"nucleus": "155Gd"}, "method": {"name": "r²SCAN", "program": "dft", "known_error": "In our tests its isomer shifts missed 17 measured ones by 0.02 mm/s on average, of a range of 0.7."}, "notes": ["The parameters are for atoms at rest. Velocities are for the γ ray of 86.5 keV. The coupling is eQVzz, for the ground level's tabulated quadrupole moment Q of +1270 mb (Stone, IAEA, INDC(NDS)-0833, 2021).", "The isomer shift is against a source in SmPd₃, from the density at the nucleus by a straight line that is fitted to the measured shifts of 17 sites. Thirteen of those sites are in closely related silicides, and none is in an oxide. In our tests on three metals, Vzz was 0.4 to 1.6 times the measured one.", "Spin–orbit coupling is left out, which can move the gradients at and beside Gd and Sb. In our tests it moved some heavy elements' by next to nothing, and Bi's in Bi₂Se₃ by over half.", "The gradients are those of the magnetic state, whose order, uneven filling of the orbitals or slight distortion can give a site a gradient or an asymmetry that the structure's symmetry forbids.", "The remaining notes are on the crystal's structure and ground state.", "The gap in r²SCAN is typically 20 to 30% too narrow, by our tests.", "r²SCAN can choose the wrong magnetic order, or give one to a crystal that really has none."], "caution": "The crystal's structure or ground state is in some doubt; see the notes after the results.", "values": {"sites": {"Gd": {"isomer_shift_mm_per_s": 0.53, "quadrupole_coupling_mm_per_s": -10.75, "Vzz_1e21_V_per_m2": -24.4, "asymmetry": 0, "Vzz_axis": "along ⟨100⟩"}}}, "structure": {"cell": {"a": 10.886}, "sites": [["Gd", "12d", 0.25, 0.5, 0], ["Sb", "8c", 0.244, 0.244, 0.244], ["Sb", "12e", 0.2817, 0, 0], ["O", "24g", 0.0991, 0.0991, 0.3947], ["O", "24g", 0.1389, 0.1389, 0.6628]], "relaxed_in": "r²SCAN", "starting_structure": "a measured one from the Crystallography Open Database"}, "ground_state": {"method": "r²SCAN", "program": "dft", "energy_above_hull_meV_per_atom": 0, "magnetic_order": "ferrimagnetic", "kind_of_order_is_decided_in_this_method": false}, "notes_on_the_results": {"notes": ["No hyperfine field is given, since in our tests at Eu and Gd its contact part was 3 to 8 times the whole measured field.", "The remaining notes are on the crystal's structure and ground state.", "The magnetic order is undecided, since the lowest states are too close to rank with confidence."]}, "run_times": {"this_property": ["r²SCAN single point with electric field gradients (40 atoms, 4×4×4 k-mesh, spin-polarised): 2.1 min on 16 vCPUs (AMD EPYC)."]}}